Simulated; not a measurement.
{"formula": "La4ON3", "space_group": "Pm-3m", "property": "optical response and colour of a metal", "method": {"name": "r²SCAN", "program": "dft", "known_error": "In our tests on 21 metals, its reflectance near 633 nm missed the measured one by 4 percentage points in the median, but by 19 to 28 in copper, TiN and AuAl₂, and in an earlier test by 38 in VN."}, "notes": ["The spectrum is that of independent particles, without local fields or spin–orbit coupling. The free electrons' damping isn't calculated, but taken as 0.1 eV. The transitions between bands are smeared by 0.1 eV, and their lifetimes, which would smooth peaks and dips, are left out.", "A reflectance is a flat surface's at normal incidence, and the colour is that of its mirror reflection in daylight. They and ε are means over polarisations. The film is free-standing and has that mean ε, and the sunlight is AM1.5G. The sphere is far smaller than the wavelength, and a value for a range is a mean over photon energy.", "r²SCAN misplaces the f levels of La, so the transitions from or to them are unreliable.", "The lowest plasmon is taken as the first energy at which ε₁ rises through zero with an ε₂ under 2, or under 5 if that zero is sharp. The strongest peak of energy loss can lie far higher."], "values": {"unscreened_plasma_energy_of_free_electrons_eV": 3.75, "lowest_plasmon_eV": 1.43, "interband_onset_eV": null, "width_of_clear_window_above_plasmon_eV": 0.28, "reflectance_percent": {"450 nm": 18, "550 nm": 18, "633 nm": 16, "650 nm": 15}, "permittivity_at_633_nm": {"ε1": 4.3, "ε2": 2.5}, "interband_ε2": {"0.5 eV": 4.6, "0.75 eV": 0.94, "1 eV": 0.4, "1.25 eV": 0.28, "1.5 eV": 0.28, "2 eV": 2.4, "3 eV": 3.0, "5 eV": 4.8}, "colour_CIELAB": {"L*": 49, "a*": -2, "b*": -2, "C*": 3}, "sunlight_absorbed_by_an_opaque_piece_percent": 63, "daylight_through_a_10_nm_film_percent": 72, "absorption_of_a_small_sphere_in_water_um2_per_um3": {"400 to 700 nm": 10, "700 to 1350 nm": 23}, "mean_interband_ε2_from_800_to_2500_nm": 0.82}, "structure": {"cell": {"a": 5.26}, "sites": [["La", "1a", 0, 0, 0], ["La", "3c", 0, 0.5, 0.5], ["O", "1b", 0.5, 0.5, 0.5], ["N", "3d", 0.5, 0, 0]], "relaxed_in": "r²SCAN", "starting_structure": "a calculated one from the Open Quantum Materials Database"}, "ground_state": {"method": "r²SCAN", "program": "dft", "energy_above_hull_meV_per_atom": 13, "magnetic_order": "none"}, "notes_on_the_results": {"notes": ["With the transitions between bands, the lowest plasmon lies at 1.43 eV, where the mean ε₁ rises through zero and ε₂, with the free electrons' part, is 0.72.", "The mean ε₂ of the transitions between bands is already over 1 at 0.3 eV, the lowest energy that is looked at, so no onset is given. But it falls under 1 higher up. Counting only energies below 5 eV, it stays there longest from 0.74 eV, and that stretch ends at 1.71 eV. It stays under 1 from the plasmon up to 1.71 eV, which is a clear window of 0.28 eV.", "Between 0.5 and 5 eV, a small sphere of it in water absorbs with its most prominent peak at 1.21 eV, where its cross-section for each volume is 119 μm² per μm³ and ε is −3.4 + 1.1i. The sphere's plasmon needs ε₁ near −3.5 and a small ε₂.", "The remaining notes are on the crystal's structure and ground state.", "The crystal lies 13 meV per atom above another structure of this formula, one from Alexandria in space group Cmmm."]}, "run_times": {"this_property": ["r²SCAN single point with independent-particle optics (8 atoms, 500 k-points, 126 bands, k·p interpolation between the k-points): 33 s on 4 vCPUs (AMD EPYC)."]}}